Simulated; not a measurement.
{"reaction": "Cu(nacnac)(CO) → Cu(nacnac) + CO", "what": "Loss of CO from carbonyl(N,N'-dimethyl-2,4-pentanediiminato)copper as a neutral molecule, in the gas", "ligands": {"nacnac": "N,N'-dimethyl-2,4-pentanediiminato", "CO": "carbonyl"}, "about": "Each species is calculated as one uncharged molecule in vacuum, in its lowest form found, whatever its form in a real solid, liquid or vapour. Molecules are chosen to fill series, and some have never been made.", "series": ["Loss of L from Cu(nacnac)L as a neutral molecule, in the gas", "Loss of CO from Cu(CO)Z as a neutral molecule, in the gas"], "method": {"program": "The DFT code, in Gaussian basis sets, with all electrons and scalar relativity (X2C).", "structures": "Shapes, conformers and spins were searched with the learned potential OrbMol-v2. The lowest few of each spin were then relaxed in PBE0-D3(BJ), which also gave the harmonic vibrations. That used x2c-TZVPPall on C and H, and the energies' basis on other atoms.", "energies": "Single points on those structures, each with a search for lower electronic states, in x2c-TZVPPall (quadruple zeta from K on) with added diffuse functions, and with no counterpoise correction. Open shells are unrestricted, and so is a singlet where that lowers it. Each species has the spin that is lowest in ωB97M-V, which is the main method. ωB97M(2) is a double hybrid. Its second-order term can fail badly for a partly filled d shell, above all in the first row.", "CCSD(T)": "On restricted Hartree–Fock orbitals, in x2c-TZVPPall, plus MP2's change on going to x2c-QZVPPall with added diffuse functions. Hf to Hg instead have cc-pwCVTZ-PP and cc-pwCVQZ-PP, with core potentials. The valence is correlated, with any shells just under it, and the rest is frozen. It isn't extrapolated to a complete basis.", "thermal_terms": "An ideal gas at 1 bar, of rigid rotors with PBE0-D3(BJ)'s unscaled harmonic vibrations. The entropy of modes under about 100 cm⁻¹ is damped by Grimme's formula. Only one conformer counts, so entropies and free energies of floppy molecules are rough. All the methods share these terms, and the spin–orbit shift.", "charges_and_bond_orders": "Intrinsic charges and spin populations come from the DFT code's own form of intrinsic atomic orbitals, and bond orders are Wiberg–Mayer indices in similar orbitals.", "spin_orbit_coupling": "Only degenerate radicals' first-order lowering is counted, from their PBE0 orbitals, or for a free atom from the DFT code's built-in PBE atom."}, "check_against_measurements": "On 25 measured binding enthalpies of neutral ligands (mostly CO on transition metals, and amines and ethers on group 13), ωB97M-V is off by a mean of 13 kJ/mol (12%), and misses the marks that were set beforehand. Its changes between like molecules are 52% off, and 23 of the 27 clear ones have the right sign. The other methods' mean errors are PBE0-D3(BJ) 14% (a miss), r²SCAN-D4 17% (a miss), ωB97M(2) 27% (a miss), CCSD(T) 9.9% on 18. CCSD(T)'s leaves out 2 cases with a free Cu atom or opposed spins, withheld by a rule made after this check showed that such values can be far off.", "check_of_the_search": "Of 139 random reactions that were searched again, with 2.5 times the effort and other random starts, 0 of 263 species and 2 of 32 saddles came out over 4 kJ/mol lower. The largest fall in a barrier was 41 kJ/mol (13%). The reaction enthalpies moved by a mean of 0.1 kJ/mol (0.04%). That leaves out 1 whose repeat hadn't ended.", "products_less_reactants": {"enthalpy_at_298_K_kJ_per_mol": {"ωB97M-V": 117.8, "PBE0-D3(BJ)": 140.9, "r²SCAN-D4": 178.5, "ωB97M(2)": 152.6, "CCSD(T)": 126.0}, "agreement": "The 5 values agree on its sign. They span 61 kJ/mol, or 52% of ωB97M-V's.", "its_parts_kJ_per_mol": {"ωB97M-V electronic energy": 124.4, "spin–orbit shift": 0.0, "PBE0-D3(BJ) zero-point energy": -8.7, "heating to 298 K": 2.1}, "PBE0-D3(BJ)_entropy_at_298_K_J_per_mol_K": 151, "ωB97M-V_Gibbs_energy_at_1_bar_kJ_per_mol": {"298 K": 73, "500 K": 41, "700 K": 9}, "D3(BJ)_dispersion's_part_of_PBE0's_value_kJ_per_mol": 7.4}, "the_broken_bond_in_PBE0-D3(BJ)": {"ligand": "CO", "distances_Å": {"Cu–C": 1.768}, "bond_order": 0.74, "relaxed_force_constant_N_per_m": 272, "ligand's_intrinsic_charge_e": -0.19, "ligand's_Bader_charge_e": -0.17, "electronic_energy_to_part_the_unrelaxed_fragments_kJ_per_mol": 181, "their_relaxation_afterwards_kJ_per_mol": {"the rest": -33, "the ligand": -1}}, "ceilings_on_the_rate": {"method": "A rough ceiling, as no path was searched: the equilibrium constant, times the rate at which the two products would rejoin if every collision of hard spheres 5 Å across did so, and at most kT/h. A barrier to rejoining, a change of spin or the need to line up makes the real rate lower, perhaps by powers of ten. It's the forward rate alone, in the high-pressure limit, so a small molecule at a reactor's pressure can be far slower, and a surface far faster. The rates aren't checked against measurements, and an error of 10 kJ/mol changes one 8-fold at 300 °C. The methods share their entropies, whose error can be tenfold too, and isn't in the spread.", "200 °C": {"log10_of_the_rate_per_s": {"ωB97M-V": 4.9, "PBE0-D3(BJ)": 2.3, "r²SCAN-D4": -1.8, "ωB97M(2)": 1.0, "CCSD(T)": 4.0}, "spread_across_methods_in_powers_of_ten": 6.7, "in_ωB97M-V": {"set_by": "the products' parting", "ΔH_kJ_per_mol": 117, "log10_of_the_prefactor_of_exp(−ΔH/RT)_per_s": 17.8}}, "300 °C": {"log10_of_the_rate_per_s": {"ωB97M-V": 7.2, "PBE0-D3(BJ)": 5.1, "r²SCAN-D4": 1.6, "ωB97M(2)": 4.0, "CCSD(T)": 6.4}, "spread_across_methods_in_powers_of_ten": 5.5, "in_ωB97M-V": {"set_by": "the products' parting", "ΔH_kJ_per_mol": 116, "log10_of_the_prefactor_of_exp(−ΔH/RT)_per_s": 17.7}}, "400 °C": {"log10_of_the_rate_per_s": {"ωB97M-V": 8.7, "PBE0-D3(BJ)": 7.0, "r²SCAN-D4": 4.0, "ωB97M(2)": 6.0, "CCSD(T)": 8.1}, "spread_across_methods_in_powers_of_ten": 4.7, "in_ωB97M-V": {"set_by": "the products' parting", "ΔH_kJ_per_mol": 115, "log10_of_the_prefactor_of_exp(−ΔH/RT)_per_s": 17.6}}}, "species": [{"species": "Cu(nacnac)(CO)", "name": "carbonyl(N,N'-dimethyl-2,4-pentanediiminato)copper", "formula": "C8H13CuN2O", "spin": "singlet", "starts_relaxed": {"by the learned potential": 40, "by DFT, until clearly higher": 1}, "in_PBE0-D3(BJ)": {"bonds_to_the_centre": [{"ligand": "nacnac", "count": 1, "binds": "by 2 of its 2 possible donor atoms", "distances_Å": {"Cu–N": [1.914, 1.914]}, "sum_of_those_bonds'_orders": 0.55, "ligand's_intrinsic_charge_e": -0.65}, {"ligand": "CO", "count": 1, "distances_Å": {"Cu–C": 1.768}, "bond_order": 0.74, "relaxed_force_constant_N_per_m": 272, "ligand's_intrinsic_charge_e": -0.19}], "angles_degrees": {"C–Cu–N": [130], "N–Cu–N": [101]}, "centre's_charge_e": {"intrinsic": 0.84, "Bader": 0.7}, "dipole_moment_D": 0.98, "highest_filled_level_eV": -5.34, "orbital_gap_eV": 4.16, "zero_point_energy_kJ_per_mol": 530.8, "entropy_at_298_K_J_per_mol_K": 486, "strongest_harmonic_infrared_bands_[cm⁻¹,km/mol]": [[1426, 210], [1535, 340], [1587, 264], [1617, 234], [2155, 1001]], "atoms_Å": "Cu 0.000 0.000 0.000; C 2.981 -0.053 3.013; C 1.670 -0.118 2.279; N 1.647 0.073 0.972; C 2.903 0.340 0.299; C 0.536 -0.386 3.057; C -0.804 -0.505 2.664; C -1.795 -0.800 3.756; N -1.228 -0.376 1.419; C -2.646 -0.528 1.162; H 3.684 -0.796 2.628; H 3.453 0.924 2.886; H 2.841 -0.231 4.076; H 2.720 0.474 -0.765; H 3.618 -0.483 0.410; H 3.390 1.249 0.669; H 0.721 -0.519 4.113; H -2.326 -1.735 3.562; H -2.551 -0.015 3.822; H -1.299 -0.881 4.720; H -3.250 0.209 1.704; H -2.837 -0.391 0.100; H -3.016 -1.521 1.440; C -0.303 0.216 -1.728; O -0.498 0.354 -2.839"}}, {"species": "Cu(nacnac)", "name": "(N,N'-dimethyl-2,4-pentanediiminato)copper", "formula": "C7H13CuN2", "spin": "singlet", "spins_tried": ["singlet", "triplet"], "starts_relaxed": {"by the learned potential": 30, "by DFT, until clearly higher": 2}, "in_PBE0-D3(BJ)": {"bonds_to_the_centre": [{"ligand": "nacnac", "count": 1, "binds": "by 2 of its 2 possible donor atoms", "distances_Å": {"Cu–N": [1.844, 1.844]}, "sum_of_those_bonds'_orders": 0.78, "ligand's_intrinsic_charge_e": -0.63}], "angles_degrees": {"N–Cu–N": [121]}, "centre's_charge_e": {"intrinsic": 0.63, "Bader": 0.57}, "dipole_moment_D": 0.06, "highest_filled_level_eV": -5.25, "orbital_gap_eV": 4.65, "zero_point_energy_kJ_per_mol": 508.7, "entropy_at_298_K_J_per_mol_K": 439, "strongest_harmonic_infrared_bands_[cm⁻¹,km/mol]": [[1423, 343], [1466, 114], [1525, 462], [1578, 174], [3004, 186]], "atoms_Å": "Cu 0.000 0.000 0.000; C 2.322 -3.266 -0.296; C 1.649 -1.921 -0.370; N 0.532 -1.735 0.327; C 0.001 -2.812 1.128; C 2.284 -0.961 -1.193; C 2.008 0.382 -1.539; C 2.992 1.030 -2.477; N 0.975 1.101 -1.113; C 0.823 2.468 -1.553; H 3.222 -3.290 -0.906; H 2.598 -3.509 0.734; H 1.652 -4.058 -0.639; H -0.253 -3.693 0.528; H -0.909 -2.476 1.620; H 0.700 -3.136 1.908; H 3.182 -1.339 -1.662; H 3.786 0.341 -2.751; H 2.496 1.366 -3.391; H 3.444 1.914 -2.019; H 0.716 2.547 -2.641; H -0.072 2.892 -1.103; H 1.672 3.097 -1.261"}}, {"species": "CO", "name": "carbon monoxide", "formula": "CO", "smiles": "[C-]#[O+]", "spin": "singlet"}], "run_times": ["search over shapes, conformers and spins, with the learned potential OrbMol-v2, 3 runs (2 to 25 atoms): 11 to 86 s each on 4 vCPUs (Intel Xeon).", "PBE0-D3(BJ) relaxations and vibrations, in the DFT code (25 atoms): 239 s on 16 vCPUs (AMD EPYC).", "single points in four functionals, with PBE0's charges and bond orders, in the DFT code (25 atoms): 203 s on 16 vCPUs (AMD EPYC).", "PBE0-D3(BJ) relaxations and vibrations, in the DFT code (23 atoms): 264 s on 8 vCPUs (AMD EPYC).", "single points in four functionals, with PBE0's charges and bond orders, in the DFT code (23 atoms): 168 s on 8 vCPUs (AMD EPYC).", "PBE0-D3(BJ) relaxations and vibrations, in the DFT code (2 atoms): 6 s on 4 vCPUs (AMD EPYC).", "single points in four functionals, with PBE0's charges and bond orders, in the DFT code (2 atoms): 9 s on 4 vCPUs (AMD EPYC).", "CCSD(T) in a triple-zeta basis, and MP2 in a quadruple-zeta one, in the DFT code, 2 runs (23 to 25 atoms): 33 to 47 s each on one H200.", "CCSD(T) in a triple-zeta basis, and MP2 in a quadruple-zeta one, in the DFT code (2 atoms): 3 s on 4 vCPUs (AMD EPYC).", "PBE0-D3(BJ) single points of the two unrelaxed fragments, in the DFT code (23 atoms): 39 s on 8 vCPUs (AMD EPYC)."]}